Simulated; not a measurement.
{"material": "amorphous Al₃O₃N", "defect": "interstitial Na", "method": "These results are calculated by density functional theory, in the hybrid HSE06 unless a key names another functional. The film is modelled by 6 periodic cells, with no surface, which were chosen from 12 for a low energy and a wide gap. First the learned potential PET-MAD-S 1.6 quenched them from the melt at about 60 K/ps, with springs to keep hot anions from pairing. r²SCAN then aged each by keeping whichever of over 100 local disturbances lowered it, and r²SCAN+rVV10 relaxed it to zero stress. Plain r²SCAN then relaxed its atoms once more. Each site is a random hollow of a cell. The film only relaxes about the defect, and isn't melted or annealed with it, so an impurity that was there during growth may be bonded otherwise. The search can move the defect by a bond or more, and to another place at each charge. Our plane-wave PAW DFT code relaxed each charge at fixed volume and spin, first in r²SCAN (500 eV) from distorted starts and from the neighbouring charges' structures, and then in HSE06 (450 eV) from the best of those, at the k-point (¼, ¼, ¼), with Γ too for the band edges. Spin–orbit coupling and zero-point motion are left out. Charged cells have Kumagai and Oba's correction, and vertical levels that of Gake et al., both in our own code, with the film's dielectric constants from perturbation theory in r²SCAN, at Γ in one to three of its cells.", "known_error": "In our tests, mostly on vacancies, H and main-group guests in oxides and nitrides, a site's thermodynamic level in HSE06 moved by 0.05 eV in VASP at the same structures (root mean square), by 0.2 in a cell four times as large, and by 0.2 with 60% more starts, which moved a mean of six sites by 0.1. Most hardly moved, and a few by 1 eV or more. Those starts moved HSE06's vertical levels by 0.4 eV, and formation energies in both HSE06 and r²SCAN by 0.2, apart from two sites in Si₃N₄. Where we compared them, HSE06's gaps of such cells lay from about 1.5 eV under measured ones (SiO₂ and AlN) to about 1 over (Nb₂O₅), so whether a level near an edge is in a real film's gap isn't settled.", "check_against_measurements": "We found no measured level of an identified defect in an amorphous nitride. In HSE06, eleven vertical levels in amorphous oxides were 0.9 eV from measured absorption, photoemission and detrapping energies (root mean square), which misses our bar of 0.6, though an absorption also has the attraction that these leave out. The error in a change was 1.2 eV, against 2.1 for predicting none. HSE06's thermodynamic levels in two silicate glasses failed against redox potentials in melts: under 80% of pairs were in order, and changes were worse than predicting none. A melt compensates each charge and these cells don't, and the errors follow the defect's charge, by about 1 eV for each unit.", "definitions": "A level is the Fermi level at which two relaxed charges are equal in energy, whatever barrier lies between them. A vertical level keeps the atoms of its first charge, and has no attraction between electron and hole. Each method's edges are its own highest filled and lowest empty levels of the same cell with nothing added. They can be tail states, and they and the film's own traps can lie on the miscoordinated atoms that a fast quench leaves. U is the level at which a charge gains an electron less that at which it loses one. It is given only at sites where every carrier is on or beside the defect, and the spin on the Na changes in both steps with no bond between anions made or broken, so its mean needn't be the difference of the mean levels. A carrier counts as spread if under about half of it lies in a sphere of 15 atoms' volume. So small a cell can't hold a shallow, hydrogen-like state. A state with no unpaired electron is spin-restricted. Each method has its own state of each charge, which is the lowest that it found, except that one with a spread carrier has to be 0.7 eV lower to count, and one with a carrier trapped elsewhere 0.5 eV. Charges that weren't tried can be lower, as the film itself can trap further carriers. A bond is any contact within 0.45 Å of the covalent radii's sum that no third atom bridges at over 80°. Formation energies have the Fermi level at the method's own valence edge, and exchange atoms with bcc Na. They leave out what the glass itself gained, where undoing the defect shows a gain. If the Na held all the change, its formal valence would be the charge. An atom's spin or share is that in its Voronoi cell.", "charges_tried": ["+1", "0"], "site": "6 of 6", "place_angstrom": [10.29, 2.0, 2.82], "the_host_cells_atoms_by_number_of_bonds_in_r2scan": {"Al": {"4": 30, "5": 16, "6": 2}, "N": {"3": 3, "4": 13}, "O": {"3": 41, "4": 7}}, "structure_before_relaxing_made_from_the_r2scan_host": {"lattice_angstrom": [[10.571, -0.073, -0.04], [-0.075, 10.86, 0.079], [-0.041, 0.079, 10.579]], "positions_angstrom": {"Al1": [8.94, 5.71, 9.36], "Al2": [2.01, 1.91, 4.9], "Al3": [0.2, 10.23, 4.51], "Al4": [6.07, 4.54, 8.64], "Al5": [5.34, 1.67, 9.8], "Al6": [-0.13, 4.74, 6.77], "Al7": [8.74, 5.24, 4.25], "Al8": [7.99, 3.13, 10.71], "Al9": [10.03, 6.71, 1.65], "Al10": [9.63, 2.26, 4.95], "Al11": [1.57, 8.31, 3.0], "Al12": [0.08, 1.65, 10.36], "Al13": [0.91, 4.6, 4.06], "Al14": [5.03, 9.9, 1.09], "Al15": [8.02, 10.0, 6.24], "Al16": [2.28, 0.01, 1.42], "Al17": [7.71, 8.81, 0.85], "Al18": [6.19, 1.69, 6.81], "Al19": [2.73, 2.69, -0.15], "Al20": [0.58, 1.85, 7.75], "Al21": [6.01, 4.5, 5.49], "Al22": [3.66, 4.23, 3.68], "Al23": [4.29, 7.11, 2.81], "Al24": [0.39, 4.37, 10.06], "Al25": [3.97, 7.96, 8.19], "Al26": [6.89, 2.9, 3.47], "Al27": [0.96, 7.15, 8.51], "Al28": [0.68, 9.63, 7.32], "Al29": [5.46, 6.88, 0.22], "Al30": [6.91, 6.31, 2.73], "Al31": [8.07, 0.53, 8.9], "Al32": [3.58, 2.64, 7.57], "Al33": [5.37, 4.1, 1.15], "Al34": [3.34, 5.34, 9.46], "Al35": [7.77, 6.62, 6.83], "Al36": [6.03, 8.68, 5.1], "Al37": [4.52, 1.37, 3.05], "Al38": [3.59, 10.78, 6.03], "Al39": [0.26, 7.02, 5.55], "Al40": [7.05, 8.45, 8.53], "Al41": [7.52, 11.0, 3.33], "Al42": [3.05, -0.09, 9.0], "Al43": [10.13, 9.89, 1.95], "Al44": [3.09, 5.43, 6.42], "Al45": [9.74, 9.33, 10.04], "Al46": [2.92, 8.38, 5.62], "Al47": [2.58, 8.2, 10.83], "Al48": [1.9, 5.64, 1.59], "N49": [0.14, 8.69, 8.81], "N50": [0.01, 5.43, 8.49], "N51": [9.47, 8.42, 1.13], "N52": [4.31, 8.11, 1.16], "N53": [7.45, 0.49, 7.2], "N54": [2.71, 7.12, 9.28], "N55": [7.9, 9.62, 9.66], "N56": [7.01, 4.77, 4.01], "N57": [1.32, 5.42, 5.65], "N58": [7.09, 8.33, 6.63], "N59": [5.13, 5.26, 10.09], "N60": [9.25, 6.0, 5.9], "N61": [1.43, 7.4, 1.42], "N62": [3.48, 4.44, 7.88], "N63": [2.2, 4.49, 0.18], "N64": [1.21, 10.09, 2.79], "O65": [1.08, 2.79, 9.23], "O66": [9.74, 1.16, 8.77], "O67": [9.87, 5.59, 0.27], "O68": [1.92, 9.99, 5.71], "O69": [6.73, 9.95, 1.81], "O70": [4.72, 3.17, 2.85], "O71": [8.3, 1.82, 3.95], "O72": [3.13, 5.62, 2.83], "O73": [9.85, 9.91, 6.1], "O74": [6.52, 5.28, 7.01], "O75": [3.47, 1.07, 4.45], "O76": [7.2, 1.65, 10.07], "O77": [4.47, 1.2, 6.82], "O78": [6.24, 2.77, 5.45], "O79": [7.74, 4.36, 9.42], "O80": [10.08, 2.88, 6.63], "O81": [7.02, 7.21, 0.99], "O82": [1.45, 0.26, 8.03], "O83": [3.75, 7.12, 6.61], "O84": [4.87, 10.8, 10.08], "O85": [4.46, 9.4, 5.41], "O86": [5.84, 7.48, 3.78], "O87": [4.27, 4.78, 5.21], "O88": [4.53, 2.68, 0.38], "O89": [7.04, 3.47, 1.54], "O90": [7.08, 10.03, 4.72], "O91": [3.51, 9.62, 7.82], "O92": [3.01, 7.87, 3.92], "O93": [5.48, 7.89, 9.13], "O94": [0.49, 5.39, 2.6], "O95": [2.13, 3.34, 3.87], "O96": [10.22, -0.06, 0.38], "O97": [9.8, 2.95, 0.26], "O98": [0.29, 8.17, 4.24], "O99": [2.08, 2.31, 6.61], "O100": [2.36, 9.97, 10.57], "O101": [8.01, 6.91, 8.58], "O102": [8.71, 6.39, 2.9], "O103": [9.22, 10.39, 3.33], "O104": [3.4, 1.7, 9.1], "O105": [0.41, 1.23, 4.7], "O106": [5.68, 2.77, 8.27], "O107": [5.38, 5.71, 2.01], "O108": [9.87, 3.87, 4.27], "O109": [1.27, 7.86, 6.74], "O110": [6.21, 1.24, 3.05], "O111": [3.98, 0.13, 1.93], "O112": [1.74, 1.57, 0.8], "Na113": [10.29, 2.0, 2.82]}}, "gap_in_hse06_ev": 3.96, "gap_in_r2scan_ev": 3.12, "levels": [{"charges": "+1/0", "above_valence_edge_in_hse06_ev": 3.67, "below_conduction_edge_in_hse06_ev": 0.29, "above_valence_edge_in_r2scan_ev": 2.99, "notes_on_hse06": ["Here a carrier lies mainly on the film's atoms beyond the defect's first neighbours at charge 0, in a trap that the film has anyway or that the defect made."]}], "states_in_hse06": [{"charge": "+1", "unpaired_electrons": 0, "lowest_of_the_charges_tried_at_fermi_levels": "below 3.67 eV", "formation_energy_in_r2scan_ev": -2.36, "correction_included_in_hse06_ev": 0.34, "bonds_of_the_added_Na": "O at 2.27, O at 2.47, O at 2.54, O at 2.57, O at 2.58 Å", "unpaired_electrons_tried_in_either_method": [0], "starts": {"HSE06": 1, "r²SCAN": 7}, "largest_force_ev_per_angstrom": 0.019, "relaxed_positions_of_atoms_that_moved_over_0.15_angstrom": {"Na113": [10.42, 2.35, 2.4]}}, {"charge": "0", "unpaired_electrons": 1, "carriers": "some trapped elsewhere in the film", "lowest_of_the_charges_tried_at_fermi_levels": "above 3.67 eV", "formation_energy_in_r2scan_ev": 0.62, "bonds_of_the_added_Na": "O at 2.29, O at 2.32, O at 2.46, O at 2.51, O at 2.60 Å", "atoms_with_most_spin": [{"atom": "Al10", "spin": 0.46, "from_the_added_atom_angstrom": 2.8, "bonds": "O at 1.87, O at 1.87, O at 1.89, O at 1.93 Å"}], "unpaired_electrons_tried_in_either_method": [1], "starts": {"HSE06": 2, "r²SCAN": 15}, "largest_force_ev_per_angstrom": 0.042, "relaxed_positions_of_atoms_that_moved_over_0.15_angstrom": {"Al10": [9.44, 2.13, 5.07], "Al26": [6.95, 2.92, 3.3], "N53": [7.28, 0.33, 7.32], "O71": [8.44, 1.91, 3.51], "Na113": [10.44, 2.38, 2.41]}}]}